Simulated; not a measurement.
{"formula": "PbSnGeCl6", "space_group": "P4_2nm", "property": "Bader charges", "method": {"name": "r²SCAN+rVV10, with Bader's analysis of the density", "program": "our DFT code", "known_error": "In our tests on over 100 crystals, our DFT code's and VASP's mean charges of an element differed by 0.01 e in the median, and by about 0.3 e at most, in perchlorates, where our DFT code's match a calculation with all the electrons."}, "notes": ["A Bader charge is not an oxidation state: in a salt it's usually smaller, and in an alloy it also counts how the atoms share the space.", "Our own script averages the atoms' charges, and gives any maximum of the density on a bond between two like atoms of a non-metal or metalloid to those atoms.", "The values leave out spin–orbit coupling.", "The remaining notes are on the crystal's structure and ground state.", "Without spin–orbit coupling, the gap in r²SCAN+rVV10 of a halide of Tl or Pb is typically about 10% too narrow.", "With spin–orbit coupling a gap in r²SCAN+rVV10 is usually too narrow, so it needn't be nearer the real one than the gap without."], "structure": {"cell": {"a": 6.552, "c": 12.536}, "sites": [["Pb", "2a", 0, 0, 0], ["Sn", "2a", 0, 0, 0.3319], ["Ge", "2a", 0, 0, 0.6667], ["Cl", "4c", 0.1915, 0.1915, 0.5069], ["Cl", "4c", 0.1968, 0.1968, 0.821], ["Cl", "4c", 0.2136, 0.2136, 0.1685]], "relaxed_in": "r²SCAN+rVV10", "starting_structure": "a calculated one from the Alexandria database"}, "values": {"mean_charges_e": {"Pb": 1.35, "Sn": 1.37, "Ge": 1.21, "Cl": -0.66}, "mean_basin_volumes_Å3": {"Pb": 24.4, "Sn": 22.4, "Ge": 16.4, "Cl": 33.8}}, "ground_state": {"method": "r²SCAN+rVV10", "program": "our DFT code", "energy_above_hull_meV_per_atom": 90, "magnetic_order": "none"}, "run_times": {"this_property": ["Our DFT code, r²SCAN+rVV10 single point with Bader charges (18 atoms, 64 k-points): 62 s on 4 vCPUs (Intel Xeon)."]}}